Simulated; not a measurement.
{"formula": "Sc2InSn3", "space_group": "I4_1/amd", "property": "Bader charges", "method": {"name": "r²SCAN, with Bader's analysis of the density", "program": "our DFT code", "known_error": "In our tests on over 100 crystals, our DFT code's and VASP's mean charges of an element differed by 0.01 e in the median, and by about 0.3 e at most, in perchlorates, where our DFT code's match a calculation with all the electrons."}, "notes": ["Sites are numbered by element in the order of the structure's list, and are given only where an element's atoms differ by 0.05 e or more.", "A Bader charge is not an oxidation state: in a salt it's usually smaller, and in an alloy it also counts how the atoms share the space.", "Our own script averages the atoms' charges, and gives any maximum of the density on a bond between two like atoms of a non-metal or metalloid to those atoms.", "Electrons between the atoms, as in an electride, count as an atom's unless the density has a maximum there.", "The values leave out spin–orbit coupling."], "values": {"mean_charges_e": {"Sc": 1.42, "In": -0.18, "Sn": -0.88}, "charges_of_unlike_sites_e": {"Sn1": -0.6, "Sn2": -1.02}, "mean_basin_volumes_Å3": {"Sc": 12.9, "In": 24.3, "Sn": 29.8}}, "structure": {"origin_choice": 2, "cell": {"a": 4.231, "c": 31.146}, "sites": [["Sc", "8e", 0, 0.25, 0.2036], ["In", "4a", 0, 0.75, 0.125], ["Sn", "4b", 0, 0.25, 0.375], ["Sn", "8e", 0, 0.25, 0.0343]], "relaxed_in": "r²SCAN", "starting_structure": "a calculated one, made by putting other elements into a structure from the Materials Project or the Crystallography Open Database and relaxing it with the learned potential PET-OMat"}, "ground_state": {"method": "r²SCAN", "program": "our DFT code", "energy_above_hull_meV_per_atom": 0, "magnetic_order": "none"}, "run_times": {"this_property": ["Our DFT code, r²SCAN single point with Bader charges (12 atoms, 324 k-points): 35 s on 4 vCPUs (AMD EPYC)."]}}